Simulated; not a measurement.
{"formula": "LiAgH2F8", "space_group": "P-1", "property": "band gap", "method": {"name": "HSE06, without phonons or spin–orbit coupling, but for the values that name the coupling", "program": "dft", "known_error": "In our one test on a compound with trivalent Cu, Ag or Au, the mixed-valent AgO, HSE06's gap was a few tenths of an eV narrower than the measured one, though it often overstates other metals' gaps between d levels."}, "notes": ["If this gap lies between the filled and the empty d levels of Ag, excitations within that shell can absorb light far below it.", "Coordinates of k are in the reciprocal axes of the conventional cell."], "structure": {"cell": {"a": 4.617, "b": 4.738, "c": 6.014, "alpha": 88.25, "beta": 88.53, "gamma": 88.62}, "sites": [["Li", "1a", 0, 0, 0], ["Ag", "1b", 0, 0, 0.5], ["H", "2i", 0.3154, 0.3605, 0.8125], ["F", "2i", 0.2, 0.8082, 0.7332], ["F", "2i", 0.2249, 0.8411, 0.2653], ["F", "2i", 0.2594, 0.3015, 0.5173], ["F", "2i", 0.277, 0.3061, 0.9621]], "relaxed_in": "r²SCAN+rVV10", "starting_structure": "a calculated one from the Alexandria database"}, "values": {"band_gap_eV": 3.47, "gap_type": "indirect, but nearly direct", "valence_top_at": "zone-boundary point k = (0.5, 0.5, 0)", "conduction_bottom_at": "zone-boundary point k = (0.5, 0, 0.5)", "least_direct_gap_eV": 3.48, "least_direct_gap_at": "zone-boundary point k = (0.5, 0.5, 0)", "band_gap_with_spin_orbit_eV": 3.47}, "ground_state": {"method": "r²SCAN+rVV10", "program": "dft", "energy_above_hull_meV_per_atom": 28, "band_gap_eV": 1.87, "magnetic_order": "none"}, "notes_on_the_results": {"notes": ["Spin–orbit coupling doesn't change the gap in r²SCAN on this structure, and so is taken not to change HSE06's.", "In hindsight, the test on AgO probably shows no error of HSE06's."]}, "run_times": {"this_property": ["HSE06 single point with band energies (12 atoms, 72 k-points, bands at 6 k-points): 19 s on 16 vCPUs (Intel Xeon).", "r²SCAN single point (12 atoms, 72 k-points): 12 s on 4 vCPUs (Intel Xeon).", "r²SCAN single point (12 atoms, 280 k-points): 12 s on 16 vCPUs (Intel Xeon).", "r²SCAN single point with band energies (12 atoms, 72 k-points, bands at 234 k-points): 10 s on 16 vCPUs (Intel Xeon).", "r²SCAN single point with band energies (12 atoms, 72 k-points, bands at 29 k-points): 17 s on 4 vCPUs (Intel Xeon).", "r²SCAN+SOC single point with band energies (12 atoms, 72 k-points, with a search for the band edges over many further k-points): 12 s on 16 vCPUs (Intel Xeon).", "Together these used 16 vCPU-minutes.", "Of these, the runs added for a study of the band edges with spin–orbit coupling (methods run: r²SCAN, r²SCAN+SOC) used 11 vCPU-minutes.", "A calculation may also rest on runs that weren't added for it."]}}